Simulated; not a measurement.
{"formula": "RbZrVF7", "space_group": "Cmcm", "property": "magnetic ground state among collinear orders", "method": {"name": "r²SCAN+U (U = 1 eV on V)", "program": "dft", "known_error": "On oxides and halides with a U in our tests, it told rightly whether a magnet has a net moment or is an antiferromagnet in 158 of 184, missed measured ordered moments by 0.3 μB on average, and gave an order to 10 of 11 that really have none. Its competing phases and elements may have used any of our builds. Put on one zero, their energies agreed within 0.13 meV per atom in nine of ten, but about one magnetic run in fifty ended in another state."}, "notes": ["The moments are spins alone, and a site's is that within a sphere whose radius is about 0.4 of its atom's shortest bond.", "In our tests on five chlorides and bromides, the gap in r²SCAN with a U was up to 1.5 eV too narrow. We have tested no fluoride, whose gap may be several eV too narrow."], "caution": "Some of these results are doubtful; see the notes after them.", "values": {"magnetic_order": "antiferromagnetic", "kind_of_order_is_decided_in_this_method": true, "net_moment_μB_per_formula_unit": 0.0, "site_moments_μB": {"V": [2.27, -2.27]}, "list_of_orders": [{"order": "the ground state's order (spins opposed in all of the V–V pairs at 5.48 Å, all at 5.79 Å and none at 6.51 Å)", "energy_meV_per_magnetic_atom": -1.1}, {"order": "spins opposed in half of the V–V pairs at 5.48 Å, all at 5.79 Å and half at 6.51 Å", "energy_meV_per_magnetic_atom": -1.1}, {"order": "spins opposed in none of the V–V pairs at 5.48 Å, all at 5.79 Å and all at 6.51 Å", "energy_meV_per_magnetic_atom": -1.0}, {"order": "spins opposed in half of the V–V pairs at 5.48 Å, half at 5.79 Å and all at 6.51 Å", "energy_meV_per_magnetic_atom": -0.8}, {"order": "parallel spins", "energy_meV_per_magnetic_atom": 0}]}, "structure": {"cell": {"a": 6.589, "b": 11.235, "c": 8.202}, "sites": [["Rb", "4a", 0, 0, 0], ["Zr", "4c", 0, 0.3153, 0.25], ["V", "4c", 0, 0.6819, 0.25], ["F", "4c", 0, 0.499, 0.25], ["F", "8f", 0, 0.3103, 0.4975], ["F", "8g", 0.184, 0.1611, 0.25], ["F", "8g", 0.1982, 0.8642, 0.25]], "relaxed_in": "r²SCAN+U (U = 1 eV on V)", "starting_structure": "a calculated one from the Open Quantum Materials Database"}, "ground_state": {"method": "r²SCAN+U", "program": "dft", "energy_above_hull_meV_per_atom": 23}, "notes_on_the_results": {"notes": ["By their coarse meshes of k-points, the list's energies can be several meV off.", "Another structure of this formula, one built by analogy with a form of KZrVF₇, in space group Pnna, lies 20 meV per atom below the crystal.", "Spins are opposed in all of the V–V pairs at 5.48 Å and in all at 5.79 Å. The spins form alternating (001) layers, 4.1 Å apart.", "This is the lowest state found from ten collinear starts. The list's distances and energies, per V, are from rougher runs with fewer k-points, on the structure relaxed from parallel spins. With the full k-points, and relaxed only where that promised a gain, this state lies 1.1 meV per V below parallel spins. Relaxing this order promised next to no gain, so its structure is the one to which the parallel start relaxed. The list leaves out further states, from −0.8 up."]}}